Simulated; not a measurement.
{"formula": "Mn3In2Cl8", "space_group": "C2/m", "property": "band gap", "method": {"name": "HSE06, without phonons or spin–orbit coupling", "program": "dft", "known_error": "We have no test on such salts of divalent manganese, and in our tests on ten ionic halides without moments, to which it gave 4 to 6 eV, HSE06 was 1.1 to 2.6 eV narrower than the measured band gap."}, "notes": ["Whether the gap is direct is judged in the zone of the magnetic cell, which is twice as large as the crystal's primitive cell and folds its bands.", "Excitations within a partly filled d shell can absorb light far below this gap.", "HSE06 with spin–orbit coupling isn't set up here for magnets.", "Spin–orbit coupling, which is left out, may change this gap.", "The remaining notes are on the crystal's structure and ground state.", "r²SCAN+U+rVV10 can choose the wrong magnetic order, or give one to a crystal that really has none."], "values": {"band_gap_eV": 4.15, "gap_type": "indirect", "least_direct_gap_eV": 4.24, "band_gap_with_spin_orbit_eV": null, "sizes_of_the_largest_moments_within_atomic_spheres_μB": {"Mn": 4.49}}, "structure": {"cell": {"a": 15.397, "b": 7.456, "c": 6.481, "beta": 107.14}, "sites": [["Mn", "2a", 0, 0, 0], ["Mn", "4h", 0, 0.2587, 0.5], ["In", "4i", 0.2745, 0, 0.8404], ["Cl", "4i", 0.0953, 0, 0.3982], ["Cl", "4i", 0.3955, 0, 0.5558], ["Cl", "8j", 0.0935, 0.2376, 0.8908]], "relaxed_in": "r²SCAN+U+rVV10 (U = 1.7 eV on Mn)", "starting_structure": "a calculated one from the Alexandria database"}, "ground_state": {"method": "r²SCAN+U+rVV10", "program": "dft", "energy_above_hull_meV_per_atom": 38, "band_gap_eV": 3.5, "magnetic_order": "antiferromagnetic"}, "run_times": {"this_property": ["HSE06 single point with band energies (26 atoms, 12 k-points, bands at 9 k-points, spin-polarised): 53 s on 32 vCPUs (AMD EPYC)."]}}